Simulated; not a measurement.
{"formula": "LiNb7O12", "space_group": "P2_1/c", "property": "effective masses", "method": {"name": "r²SCAN without spin–orbit coupling or phonons, as the bare bands' conductivity masses, averaged over each edge's carriers at 300 K", "program": "The DFT code and BoltzTraP2 26.3.1"}, "notes": ["A carrier's mass is the harmonic mean over directions.", "The distance to the next band is the least at one k-point, among the states within 0.1 eV of the edge.", "The moments are held in their order, which a real crystal may have lost at 300 K. Another order, even of nearly the same energy, can halve or double a heavy mass.", "Coordinates of k are in the reciprocal axes of the conventional cell.", "The remaining notes are on the crystal's structure and ground state.", "r²SCAN can choose the wrong magnetic order, or give one to a crystal that really has none."], "caution": "Some of these results are doubtful; see the notes after them.", "structure": {"cell": {"a": 10.697, "b": 9.539, "c": 10.217, "beta": 104.02}, "sites": [["Li", "4e", 0.4177, 0.0734, 0.0306], ["Nb", "4e", 0.0026, 0.61, 0.6585], ["Nb", "4e", 0.1406, 0.6319, 0.9628], ["Nb", "4e", 0.1568, 0.1249, 0.6164], ["Nb", "4e", 0.2768, 0.1212, 0.4062], ["Nb", "4e", 0.2856, 0.6223, 0.2499], ["Nb", "4e", 0.4082, 0.6246, 0.0394], ["Nb", "4e", 0.4261, 0.1225, 0.6917], ["O", "2a", 0, 0, 0], ["O", "2c", 0, 0, 0.5], ["O", "4e", 0.0071, 0.2295, 0.6767], ["O", "4e", 0.1309, 0.748, 0.128], ["O", "4e", 0.1374, 0.507, 0.7838], ["O", "4e", 0.1414, 0.0092, 0.7881], ["O", "4e", 0.141, 0.2494, 0.9467], ["O", "4e", 0.2768, 0.7531, 0.4138], ["O", "4e", 0.2901, 0.2518, 0.2346], ["O", "4e", 0.4237, 0.0016, 0.8578], ["O", "4e", 0.4201, 0.7487, 0.203], ["O", "4e", 0.4327, 0.2341, 0.5159], ["O", "4e", 0.4298, 0.5021, 0.8665]], "relaxed_in": "r²SCAN", "starting_structure": "a calculated one from the Materials Project"}, "values": {"electron_mass_mₑ": 8.8, "electron_masses_by_direction_mₑ": {"at 15° from [10−1]": 4.3, "at 18° from [101]": 18, "along b": 20}, "electron_density_of_states_mass_mₑ": 10, "effective_density_of_conduction_states_at_300_K_per_cm3": 7.9e+20, "conduction_bottom_at": "near k = (0.2, 0.04, −0.26)", "distance_to_the_next_conduction_band_of_its_spin_eV": 0.0, "hole_mass_mₑ": 3.4, "hole_masses_by_direction_mₑ": {"at 13° from the normal to the bc plane": 2.1, "at 13° from c": 4.2, "along b": 5.4}, "hole_density_of_states_mass_mₑ": 4.5, "effective_density_of_valence_states_at_300_K_per_cm3": 2.4e+20, "valence_top_at": "near k = (0.5, 0, −0.41)", "distance_to_the_next_valence_band_of_its_spin_eV": 0.0}, "ground_state": {"method": "r²SCAN", "program": "dft", "energy_above_hull_meV_per_atom": 63, "magnetic_order": "antiferromagnetic"}, "notes_on_the_results": {"notes": ["HSE06 puts the conduction bottom at zone-boundary point k = (0, 0.5, 0), so the electrons' masses may differ from these.", "The gap of these bands, 0.22 eV, is well under HSE06's, 0.64, but HSE06 can overstate the gaps of such compounds, so either may be the nearer.", "The real crystal may be a metal, without these band edges.", "The remaining notes are on the crystal's structure and ground state.", "Against the structure on which the magnetic orders were first compared, the lowest one's relaxation shifts atoms by up to 0.08 Å.", "In r²SCAN, a gap as narrow as this crystal's is often half the real one, or less."], "on_the_method": {"known_error": "We have no test on magnets or on bands as narrow as its electrons' and holes', whose masses depend strongly on the functional, and whose real carriers often hop as small polarons."}}, "run_times": {"this_property": ["r²SCAN single point with band energies, 8 runs (80 atoms, 36 k-points, spin-polarised): from 2.7 min (bands at 2 k-points) to 30 min (bands at 160 k-points) on 16 vCPUs (Intel Xeon), summing to 2.5 h.", "BoltzTraP2, band interpolation and Boltzmann transport (80 atoms, 28 bands, 382 irreducible k-points): 5 s on 4 vCPUs (Intel Xeon).", "Together these used 40 vCPU-hours."]}}